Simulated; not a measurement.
{"series": "recombinative desorption, as the crystal changes (reaction: H* + H* → H₂(g); face: (10-10); cover of the other sites: none; site: two top atoms that face each other across a trough)", "what_changes": "the crystal", "about": "These values are gathered from the members' own records, and the series may have further members that aren't given here. A pair of members is compared in the methods that have both. The methods disagree on it if two put it in opposite orders, each by more than any stated margin, and it's otherwise too close to tell if one is within that margin. Signs are counted likewise. A percentage is null where the mean size is within the margin. Agreement between methods doesn't show that they're right.", "quantities": [{"quantity": "the barrier from the lowest earlier minimum on the surface to the saddle, in eV", "methods_and_checks": ["Plane-wave PAW DFT on slabs in the DFT code, with no zero-point terms. A learned potential proposed the structures, r²SCAN+rVV10 converged them, and any other method is a single point on those. This sort of step missed our check against measurements. Against 6 measured barriers to the desorption of H₂ from Si, Ge and diamond, and of HCl and HBr from Ge, with zero-point terms added and the lowest of our mechanisms for each, r²SCAN+rVV10 was off by 0.33 eV on average (15% of their mean size), and too high in 4. On the same structures the error was 0.34 eV (15%) in HSE06-D3(BJ), 0.43 eV (19%) in rev-vdW-DF2, 0.49 eV (21%) in RPBE. Of 8 differences over 0.3 eV between those cases, r²SCAN+rVV10 had the right sign in 8, and was off by 0.63 eV (39%) on average. Most of the references rest on desorption peaks with an assumed prefactor, and are uncertain by about 15%. The largest misses, on diamond, are each for one mechanism. RPBE has no dispersion term, so can put a state that dispersion binds, as it does a large adsorbed molecule, far too high. The methods' agreement is therefore also counted without it."], "members": [{"member": "AlN, at two top atoms that face each other across a trough (Al–H and N–H)", "r²SCAN+rVV10": 1.13, "HSE06-D3(BJ)": 1.18, "rev-vdW-DF2": 1.07, "RPBE": 1.11, "ωB97M-V": 1.27}, {"member": "GaN, at two top atoms that face each other across a trough (Ga–H and N–H)", "r²SCAN+rVV10": 1.4, "HSE06-D3(BJ)": 1.46, "rev-vdW-DF2": 1.31, "RPBE": 1.35, "ωB97M-V": 1.61}, {"member": "InN, at two top atoms that face each other across a trough (In–H and N–H)", "r²SCAN+rVV10": 1.53, "HSE06-D3(BJ)": 1.62, "rev-vdW-DF2": 1.42, "RPBE": 1.48}], "agreement": {"margin": 0.03, "all methods but RPBE": {"on_each_member's_sign": {"agree": 3, "disagree": 0}, "on_each_pair's_order": {"agree": 3, "disagree": 0}}, "all methods": {"on_each_member's_sign": {"agree": 3, "disagree": 0}, "on_each_pair's_order": {"agree": 3, "disagree": 0}}, "HSE06-D3(BJ) against r²SCAN+rVV10": {"on_each_member's_sign": {"agree": 3, "disagree": 0}, "on_each_pair's_order": {"agree": 3, "disagree": 0}, "mean_difference": 0.0667, "mean_absolute_difference_as_percent_of_the_mean_size": 4.9, "mean_absolute_difference_in_changes_between_members_as_percent_of_their_mean_size": 10.0}, "rev-vdW-DF2 against r²SCAN+rVV10": {"on_each_member's_sign": {"agree": 3, "disagree": 0}, "on_each_pair's_order": {"agree": 3, "disagree": 0}, "mean_difference": -0.0867, "mean_absolute_difference_as_percent_of_the_mean_size": 6.4, "mean_absolute_difference_in_changes_between_members_as_percent_of_their_mean_size": 12.5}, "ωB97M-V against r²SCAN+rVV10": {"on_each_member's_sign": {"agree": 2, "disagree": 0}, "on_each_pair's_order": {"agree": 1, "disagree": 0}, "mean_difference": 0.175, "mean_absolute_difference_as_percent_of_the_mean_size": 13.8, "mean_absolute_difference_in_changes_between_members_as_percent_of_their_mean_size": 25.9}, "RPBE against r²SCAN+rVV10": {"on_each_member's_sign": {"agree": 3, "disagree": 0}, "on_each_pair's_order": {"agree": 3, "disagree": 0}, "mean_difference": -0.04, "mean_absolute_difference_as_percent_of_the_mean_size": 3.0, "mean_absolute_difference_in_changes_between_members_as_percent_of_their_mean_size": 7.5}}}, {"quantity": "the largest rise on the whole way from the reactants to the products, any desorption included, in eV", "methods_and_checks": ["Plane-wave PAW DFT on slabs in the DFT code, with no zero-point terms. A learned potential proposed the structures, r²SCAN+rVV10 converged them, and any other method is a single point on those. This sort of step missed our check against measurements. Against 6 measured barriers to the desorption of H₂ from Si, Ge and diamond, and of HCl and HBr from Ge, with zero-point terms added and the lowest of our mechanisms for each, r²SCAN+rVV10 was off by 0.33 eV on average (15% of their mean size), and too high in 4. On the same structures the error was 0.34 eV (15%) in HSE06-D3(BJ), 0.43 eV (19%) in rev-vdW-DF2, 0.49 eV (21%) in RPBE. Of 8 differences over 0.3 eV between those cases, r²SCAN+rVV10 had the right sign in 8, and was off by 0.63 eV (39%) on average. Most of the references rest on desorption peaks with an assumed prefactor, and are uncertain by about 15%. The largest misses, on diamond, are each for one mechanism. RPBE has no dispersion term, so can put a state that dispersion binds, as it does a large adsorbed molecule, far too high. The methods' agreement is therefore also counted without it."], "members": [{"member": "AlN, at two top atoms that face each other across a trough (Al–H and N–H)", "r²SCAN+rVV10": 1.38, "HSE06-D3(BJ)": 1.47, "rev-vdW-DF2": 1.26, "RPBE": 1.11, "ωB97M-V": 1.41}, {"member": "GaN, at two top atoms that face each other across a trough (Ga–H and N–H)", "r²SCAN+rVV10": 1.44, "HSE06-D3(BJ)": 1.52, "rev-vdW-DF2": 1.31, "RPBE": 1.35, "ωB97M-V": 1.61}, {"member": "InN, at two top atoms that face each other across a trough (In–H and N–H)", "r²SCAN+rVV10": 1.63, "HSE06-D3(BJ)": 1.73, "rev-vdW-DF2": 1.44, "RPBE": 1.48}], "agreement": {"margin": 0.03, "all methods but RPBE": {"on_each_member's_sign": {"agree": 3, "disagree": 0}, "on_each_pair's_order": {"agree": 3, "disagree": 0}}, "all methods": {"on_each_member's_sign": {"agree": 3, "disagree": 0}, "on_each_pair's_order": {"agree": 3, "disagree": 0}}, "HSE06-D3(BJ) against r²SCAN+rVV10": {"on_each_member's_sign": {"agree": 3, "disagree": 0}, "on_each_pair's_order": {"agree": 3, "disagree": 0}, "mean_difference": 0.09, "mean_absolute_difference_as_percent_of_the_mean_size": 6.1, "mean_absolute_difference_in_changes_between_members_as_percent_of_their_mean_size": 8.0}, "rev-vdW-DF2 against r²SCAN+rVV10": {"on_each_member's_sign": {"agree": 3, "disagree": 0}, "on_each_pair's_order": {"agree": 3, "disagree": 0}, "mean_difference": -0.147, "mean_absolute_difference_as_percent_of_the_mean_size": 9.9, "mean_absolute_difference_in_changes_between_members_as_percent_of_their_mean_size": 28.0}, "ωB97M-V against r²SCAN+rVV10": {"on_each_member's_sign": {"agree": 2, "disagree": 0}, "on_each_pair's_order": {"agree": 1, "disagree": 0}, "mean_difference": 0.1, "mean_absolute_difference_as_percent_of_the_mean_size": 7.1, "mean_absolute_difference_in_changes_between_members_as_percent_of_their_mean_size": 233.3}, "RPBE against r²SCAN+rVV10": {"on_each_member's_sign": {"agree": 3, "disagree": 0}, "on_each_pair's_order": {"agree": 3, "disagree": 0}, "mean_difference": -0.17, "mean_absolute_difference_as_percent_of_the_mean_size": 11.5, "mean_absolute_difference_in_changes_between_members_as_percent_of_their_mean_size": 72.0}}}, {"quantity": "the reaction energy, in eV", "methods_and_checks": ["Plane-wave PAW DFT on slabs in the DFT code, with no zero-point terms. A learned potential proposed the structures, r²SCAN+rVV10 converged them, and any other method is a single point on those. This sort of step missed our check against measurements. Against 6 measured barriers to the desorption of H₂ from Si, Ge and diamond, and of HCl and HBr from Ge, with zero-point terms added and the lowest of our mechanisms for each, r²SCAN+rVV10 was off by 0.33 eV on average (15% of their mean size), and too high in 4. On the same structures the error was 0.34 eV (15%) in HSE06-D3(BJ), 0.43 eV (19%) in rev-vdW-DF2, 0.49 eV (21%) in RPBE. Of 8 differences over 0.3 eV between those cases, r²SCAN+rVV10 had the right sign in 8, and was off by 0.63 eV (39%) on average. Most of the references rest on desorption peaks with an assumed prefactor, and are uncertain by about 15%. The largest misses, on diamond, are each for one mechanism. RPBE has no dispersion term, so can put a state that dispersion binds, as it does a large adsorbed molecule, far too high. The methods' agreement is therefore also counted without it."], "members": [{"member": "AlN, at two top atoms that face each other across a trough (Al–H and N–H)", "r²SCAN+rVV10": 1.38, "HSE06-D3(BJ)": 1.47, "rev-vdW-DF2": 1.26, "RPBE": 1.11, "ωB97M-V": 1.41}, {"member": "GaN, at two top atoms that face each other across a trough (Ga–H and N–H)", "r²SCAN+rVV10": 1.44, "HSE06-D3(BJ)": 1.52, "rev-vdW-DF2": 1.29, "RPBE": 1.12, "ωB97M-V": 1.52}, {"member": "InN, at two top atoms that face each other across a trough (In–H and N–H)", "r²SCAN+rVV10": 1.63, "HSE06-D3(BJ)": 1.73, "rev-vdW-DF2": 1.44, "RPBE": 1.31}], "agreement": {"margin": 0.03, "all methods but RPBE": {"on_each_member's_sign": {"agree": 3, "disagree": 0}, "on_each_pair's_order": {"agree": 2, "disagree": 0, "too_close_to_tell": 1}}, "all methods": {"on_each_member's_sign": {"agree": 3, "disagree": 0}, "on_each_pair's_order": {"agree": 2, "disagree": 0, "too_close_to_tell": 1}}, "HSE06-D3(BJ) against r²SCAN+rVV10": {"on_each_member's_sign": {"agree": 3, "disagree": 0}, "on_each_pair's_order": {"agree": 3, "disagree": 0}, "mean_difference": 0.09, "mean_absolute_difference_as_percent_of_the_mean_size": 6.1, "mean_absolute_difference_in_changes_between_members_as_percent_of_their_mean_size": 8.0}, "rev-vdW-DF2 against r²SCAN+rVV10": {"on_each_member's_sign": {"agree": 3, "disagree": 0}, "on_each_pair's_order": {"agree": 2, "disagree": 0, "too_close_to_tell": 1}, "mean_difference": -0.153, "mean_absolute_difference_as_percent_of_the_mean_size": 10.3, "mean_absolute_difference_in_changes_between_members_as_percent_of_their_mean_size": 28.0}, "ωB97M-V against r²SCAN+rVV10": {"on_each_member's_sign": {"agree": 2, "disagree": 0}, "on_each_pair's_order": {"agree": 1, "disagree": 0}, "mean_difference": 0.055, "mean_absolute_difference_as_percent_of_the_mean_size": 3.9, "mean_absolute_difference_in_changes_between_members_as_percent_of_their_mean_size": 83.3}, "RPBE against r²SCAN+rVV10": {"on_each_member's_sign": {"agree": 3, "disagree": 0}, "on_each_pair's_order": {"agree": 2, "disagree": 0, "too_close_to_tell": 1}, "mean_difference": -0.303, "mean_absolute_difference_as_percent_of_the_mean_size": 20.4, "mean_absolute_difference_in_changes_between_members_as_percent_of_their_mean_size": 20.0}}}]}